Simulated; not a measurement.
{"formula": "C3H5N5O3Zn", "space_group": "Cc", "property": "infrared spectrum", "method": {"name": "r²SCAN+rVV10, from the harmonic vibrations at Γ and the Born charges, with the response to a field in r²SCAN", "program": "dft", "known_error": "In our tests of r²SCAN on 200 measured infrared and Raman lines of 41 crystals, half of the frequencies were within 1.6% and nine in ten within 7%, soft ones worst, but no intensity was compared with a measurement."}, "notes": ["By symmetry, the optical modes are 49A′ + 50A″, seen in both Raman and infrared spectra.", "Only a few kinds of bond are examined in naming a mode's motion, so it may also stretch others.", "The lines are at their harmonic, transverse frequencies. Stability away from Γ wasn't calculated. Intensities are areas, averaged over directions and for a mole of the formula as it's written. A relative one has the largest as 100. Brackets give the direction of the field that is absorbed. Only the main shares of the kinetic energy are given.", "Harmonic stretches of bonds to H lie several per cent above the real ones.", "The remaining notes are on the crystal's structure and ground state.", "The gap in r²SCAN+rVV10 is typically 20 to 30% too narrow, by our tests."], "caution": "Some of these results are doubtful; see the notes after them.", "structure": {"cell": {"a": 9.452, "b": 9.374, "c": 7.844, "beta": 113.2}, "sites": [["Zn", "4a", 0.0001, 0.0876, -0.0004], ["C", "4a", 0.0308, 0.3573, 0.8279], ["C", "4a", 0.2758, 0.2197, 0.2597], ["C", "4a", 0.3125, 0.0143, 0.6742], ["O", "4a", 0.1713, 0.3396, 0.89], ["O", "4a", 0.1874, 0.3143, 0.2716], ["O", "4a", 0.2642, 0.1327, 0.6071], ["N", "4a", 0.2169, 0.0934, 0.175], ["N", "4a", 0.3651, 0.4183, 0.6506], ["N", "4a", 0.4309, 0.2451, 0.3338], ["N", "4a", 0.4461, 0.4035, 0.8494], ["N", "4a", 0.4678, 0.0137, 0.2503], ["H", "4a", 0.0417, 0.4348, 0.2476], ["H", "4a", 0.0444, 0.1535, 0.3749], ["H", "4a", 0.2961, 0.3303, 0.6046], ["H", "4a", 0.2962, 0.4936, 0.125], ["H", "4a", 0.3753, 0.347, 0.8951]], "relaxed_in": "r²SCAN+rVV10", "starting_structure": "a measured one from the Crystallography Open Database"}, "values": {"infrared_active_lines": 99, "strongest_line_cm-1": 3318, "its_intensity_km_per_mol": 908, "total_intensity_km_per_mol": 12409, "highest_polar_longitudinal_frequency_cm-1": 3462, "lines": [{"frequency_cm-1": 31, "symmetry": "A″ (∥ b)", "relative_intensity": 0, "raman_active": true, "kinetic_energy": "O 70%", "motion": "turns C₃HO₃N₃ groups"}, {"frequency_cm-1": 61, "symmetry": "A′ (⊥ b)", "relative_intensity": 0, "raman_active": true, "kinetic_energy": "O 35%, N 31%, C 18%"}, {"frequency_cm-1": 82, "symmetry": "A″ (∥ b)", "relative_intensity": 0, "raman_active": true, "kinetic_energy": "Zn 33%, O 28%, N 23%"}, {"frequency_cm-1": 88, "symmetry": "A′ (⊥ b)", "relative_intensity": 2, "raman_active": true, "kinetic_energy": "Zn 42%, N 29%, O 17%"}, {"frequency_cm-1": 105, "symmetry": "A″ (∥ b)", "relative_intensity": 0, "raman_active": true, "kinetic_energy": "N 44%, O 24%, C 18%"}, {"frequency_cm-1": 114, "symmetry": "A′ (⊥ b)", "relative_intensity": 0, "raman_active": true, "kinetic_energy": "O 57%, N 23%", "motion": "turns C₃HO₃N₃ groups"}, {"frequency_cm-1": 130, "symmetry": "A″ (∥ b)", "relative_intensity": 2, "raman_active": true, "kinetic_energy": "O 37%, N 37%"}, {"frequency_cm-1": 130, "symmetry": "A′ (⊥ b)", "relative_intensity": 0, "raman_active": true, "kinetic_energy": "O 59%, N 19%", "motion": "turns C₃HO₃N₃ groups"}, {"frequency_cm-1": 136, "symmetry": "A″ (∥ b)", "relative_intensity": 0, "raman_active": true, "kinetic_energy": "O 55%, Zn 19%", "motion": "turns C₃HO₃N₃ groups"}, {"frequency_cm-1": 141, "symmetry": "A′ (⊥ b)", "relative_intensity": 5, "raman_active": true, "kinetic_energy": "N 45%, O 38%"}, {"frequency_cm-1": 151, "symmetry": "A″ (∥ b)", "relative_intensity": 1, "raman_active": true, "kinetic_energy": "Zn 50%, O 23%, N 17%"}, {"frequency_cm-1": 165, "symmetry": "A″ (∥ b)", "relative_intensity": 0, "raman_active": true, "kinetic_energy": "N 56%, O 19%"}, {"frequency_cm-1": 177, "symmetry": "A′ (⊥ b)", "relative_intensity": 3, "raman_active": true, "kinetic_energy": "N 36%, O 26%, Zn 24%"}, {"frequency_cm-1": 182, "symmetry": "A′ (⊥ b)", "relative_intensity": 0, "raman_active": true, "kinetic_energy": "O 31%, N 28%, Zn 28%"}, {"frequency_cm-1": 188, "symmetry": "A″ (∥ b)", "relative_intensity": 4, "raman_active": true, "kinetic_energy": "N 44%, O 33%"}, {"frequency_cm-1": 192, "symmetry": "A′ (⊥ b)", "relative_intensity": 0, "raman_active": true, "kinetic_energy": "O 54%, N 18%, Zn 17%"}, {"frequency_cm-1": 206, "symmetry": "A″ (∥ b)", "relative_intensity": 3, "raman_active": true, "kinetic_energy": "Zn 53%, N 22%, O 15%"}, {"frequency_cm-1": 219, "symmetry": "A″ (∥ b)", "relative_intensity": 0, "raman_active": true, "kinetic_energy": "O 54%, N 19%"}, {"frequency_cm-1": 220, "symmetry": "A′ (⊥ b)", "relative_intensity": 6, "raman_active": true, "kinetic_energy": "N 33%, O 33%, Zn 23%"}, {"frequency_cm-1": 238, "symmetry": "A″ (∥ b)", "relative_intensity": 0, "raman_active": true, "kinetic_energy": "N 48%, O 44%", "motion": "bends C₃HO₃N₃ groups"}, {"frequency_cm-1": 240, "symmetry": "A′ (⊥ b)", "relative_intensity": 0, "raman_active": true, "kinetic_energy": "N 49%, O 25%"}, {"frequency_cm-1": 255, "symmetry": "A′ (⊥ b)", "relative_intensity": 12, "raman_active": true, "kinetic_energy": "N 48%, O 19%"}, {"frequency_cm-1": 255, "symmetry": "A″ (∥ b)", "relative_intensity": 2, "raman_active": true, "kinetic_energy": "N 72%"}, {"frequency_cm-1": 272, "symmetry": "A′ (⊥ b)", "relative_intensity": 1, "raman_active": true, "kinetic_energy": "N 85%", "motion": "bends C₃HO₃N₃ groups"}, {"frequency_cm-1": 287, "symmetry": "A′ (⊥ b)", "relative_intensity": 2, "raman_active": true, "kinetic_energy": "N 64%, H 17%"}, {"frequency_cm-1": 288, "symmetry": "A″ (∥ b)", "relative_intensity": 0, "raman_active": true, "kinetic_energy": "N 77%, H 19%", "motion": "shifts N₂H₄ groups"}, {"frequency_cm-1": 302, "symmetry": "A″ (∥ b)", "relative_intensity": 5, "raman_active": true, "kinetic_energy": "N 51%, Zn 29%"}, {"frequency_cm-1": 399, "symmetry": "A″ (∥ b)", "relative_intensity": 0, "raman_active": true, "kinetic_energy": "N 67%, H 22%", "motion": "stretches Zn–N"}, {"frequency_cm-1": 404, "symmetry": "A′ (⊥ b)", "relative_intensity": 5, "raman_active": true, "kinetic_energy": "N 64%, H 21%", "motion": "turns N₂H₄ groups"}, {"frequency_cm-1": 409, "symmetry": "A′ (⊥ b)", "relative_intensity": 1, "raman_active": true, "kinetic_energy": "N 63%, H 20%", "motion": "stretches Zn–N"}, {"frequency_cm-1": 417, "symmetry": "A″ (∥ b)", "relative_intensity": 5, "raman_active": true, "kinetic_energy": "N 56%, O 18%, H 17%", "motion": "stretches Zn–N"}, {"frequency_cm-1": 421, "symmetry": "A′ (⊥ b)", "relative_intensity": 3, "raman_active": true, "kinetic_energy": "O 77%", "motion": "bends C₃HO₃N₃ groups"}, {"frequency_cm-1": 422, "symmetry": "A″ (∥ b)", "relative_intensity": 0, "raman_active": true, "kinetic_energy": "O 66%, N 22%", "motion": "bends C₃HO₃N₃ groups"}, {"frequency_cm-1": 452, "symmetry": "A″ (∥ b)", "relative_intensity": 0, "raman_active": true, "kinetic_energy": "O 74%", "motion": "bends C₃HO₃N₃ groups"}, {"frequency_cm-1": 457, "symmetry": "A′ (⊥ b)", "relative_intensity": 0, "raman_active": true, "kinetic_energy": "O 71%", "motion": "bends C₃HO₃N₃ groups"}, {"frequency_cm-1": 605, "symmetry": "A′ (⊥ b)", "relative_intensity": 10, "raman_active": true, "kinetic_energy": "N 46%, C 27%, O 23%", "motion": "bends C₃HO₃N₃ groups"}, {"frequency_cm-1": 607, "symmetry": "A″ (∥ b)", "relative_intensity": 11, "raman_active": true, "kinetic_energy": "N 46%, C 27%, O 23%", "motion": "bends C₃HO₃N₃ groups"}, {"frequency_cm-1": 619, "symmetry": "A″ (∥ b)", "relative_intensity": 3, "raman_active": true, "kinetic_energy": "H 38%, N 33%, C 16%"}, {"frequency_cm-1": 627, "symmetry": "A′ (⊥ b)", "relative_intensity": 4, "raman_active": true, "kinetic_energy": "N 41%, C 25%, O 19%", "motion": "bends C₃HO₃N₃ groups"}, {"frequency_cm-1": 634, "symmetry": "A″ (∥ b)", "relative_intensity": 3, "raman_active": true, "kinetic_energy": "H 42%, N 33%"}, {"frequency_cm-1": 664, "symmetry": "A′ (⊥ b)", "relative_intensity": 13, "raman_active": true, "kinetic_energy": "H 73%, N 22%", "motion": "turns N₂H₄ groups"}, {"frequency_cm-1": 691, "symmetry": "A′ (⊥ b)", "relative_intensity": 2, "raman_active": true, "kinetic_energy": "H 80%, N 16%", "motion": "bends N₂H₄ groups"}, {"frequency_cm-1": 718, "symmetry": "A″ (∥ b)", "relative_intensity": 2, "raman_active": true, "kinetic_energy": "O 64%, C 27%"}, {"frequency_cm-1": 719, "symmetry": "A′ (⊥ b)", "relative_intensity": 0, "raman_active": true, "kinetic_energy": "O 68%, C 28%"}, {"frequency_cm-1": 725, "symmetry": "A″ (∥ b)", "relative_intensity": 0, "raman_active": true, "kinetic_energy": "C 38%, N 32%, O 25%", "motion": "bends C₃HO₃N₃ groups"}, {"frequency_cm-1": 728, "symmetry": "A′ (⊥ b)", "relative_intensity": 0, "raman_active": true, "kinetic_energy": "C 39%, N 32%, O 26%", "motion": "bends C₃HO₃N₃ groups"}, {"frequency_cm-1": 732, "symmetry": "A″ (∥ b)", "relative_intensity": 8, "raman_active": true, "kinetic_energy": "H 78%", "motion": "bends N₂H₄ groups"}, {"frequency_cm-1": 762, "symmetry": "A″ (∥ b)", "relative_intensity": 0, "raman_active": true, "kinetic_energy": "C 79%", "motion": "bends C₃HO₃N₃ groups"}, {"frequency_cm-1": 766, "symmetry": "A′ (⊥ b)", "relative_intensity": 2, "raman_active": true, "kinetic_energy": "C 79%", "motion": "bends C₃HO₃N₃ groups"}, {"frequency_cm-1": 770, "symmetry": "A′ (⊥ b)", "relative_intensity": 2, "raman_active": true, "kinetic_energy": "C 82%", "motion": "bends C₃HO₃N₃ groups"}, {"frequency_cm-1": 772, "symmetry": "A″ (∥ b)", "relative_intensity": 0, "raman_active": true, "kinetic_energy": "C 82%", "motion": "bends C₃HO₃N₃ groups"}, {"frequency_cm-1": 784, "symmetry": "A′ (⊥ b)", "relative_intensity": 19, "raman_active": true, "kinetic_energy": "C 58%, N 28%", "motion": "bends C₃HO₃N₃ groups"}, {"frequency_cm-1": 796, "symmetry": "A″ (∥ b)", "relative_intensity": 4, "raman_active": true, "kinetic_energy": "C 65%, N 29%", "motion": "bends C₃HO₃N₃ groups"}, {"frequency_cm-1": 838, "symmetry": "A′ (⊥ b)", "relative_intensity": 4, "raman_active": true, "kinetic_energy": "H 78%", "motion": "bends C₃HO₃N₃ groups"}, {"frequency_cm-1": 851, "symmetry": "A″ (∥ b)", "relative_intensity": 2, "raman_active": true, "kinetic_energy": "H 85%", "motion": "bends C₃HO₃N₃ groups"}, {"frequency_cm-1": 1006, "symmetry": "A″ (∥ b)", "relative_intensity": 0, "raman_active": true, "kinetic_energy": "N 94%", "motion": "stretches N–N"}, {"frequency_cm-1": 1010, "symmetry": "A′ (⊥ b)", "relative_intensity": 1, "raman_active": true, "kinetic_energy": "N 94%", "motion": "stretches N–N"}, {"frequency_cm-1": 1039, "symmetry": "A′ (⊥ b)", "relative_intensity": 3, "raman_active": true, "kinetic_energy": "N 95%", "motion": "stretches Zn–N"}, {"frequency_cm-1": 1040, "symmetry": "A″ (∥ b)", "relative_intensity": 3, "raman_active": true, "kinetic_energy": "N 94%", "motion": "stretches Zn–N"}, {"frequency_cm-1": 1098, "symmetry": "A″ (∥ b)", "relative_intensity": 0, "raman_active": true, "kinetic_energy": "N 58%, H 22%", "motion": "stretches C–N"}, {"frequency_cm-1": 1099, "symmetry": "A′ (⊥ b)", "relative_intensity": 0, "raman_active": true, "kinetic_energy": "N 57%, H 22%", "motion": "stretches C–N"}, {"frequency_cm-1": 1157, "symmetry": "A′ (⊥ b)", "relative_intensity": 22, "raman_active": true, "kinetic_energy": "H 74%, N 21%", "motion": "bends N₂H₄ groups"}, {"frequency_cm-1": 1161, "symmetry": "A″ (∥ b)", "relative_intensity": 0, "raman_active": true, "kinetic_energy": "N 69%, O 18%", "motion": "stretches C–N"}, {"frequency_cm-1": 1162, "symmetry": "A′ (⊥ b)", "relative_intensity": 6, "raman_active": true, "kinetic_energy": "N 60%, H 16%, O 16%", "motion": "stretches C–N"}, {"frequency_cm-1": 1168, "symmetry": "A″ (∥ b)", "relative_intensity": 16, "raman_active": true, "kinetic_energy": "H 89%", "motion": "bends N₂H₄ groups"}, {"frequency_cm-1": 1234, "symmetry": "A″ (∥ b)", "relative_intensity": 3, "raman_active": true, "kinetic_energy": "H 87%", "motion": "bends N₂H₄ groups"}, {"frequency_cm-1": 1235, "symmetry": "A′ (⊥ b)", "relative_intensity": 7, "raman_active": true, "kinetic_energy": "H 88%", "motion": "bends N₂H₄ groups"}, {"frequency_cm-1": 1258, "symmetry": "A″ (∥ b)", "relative_intensity": 0, "raman_active": true, "kinetic_energy": "N 55%, C 42%", "motion": "stretches C–N antisymmetrically"}, {"frequency_cm-1": 1258, "symmetry": "A′ (⊥ b)", "relative_intensity": 0, "raman_active": true, "kinetic_energy": "N 56%, C 42%", "motion": "stretches C–N antisymmetrically"}, {"frequency_cm-1": 1352, "symmetry": "A′ (⊥ b)", "relative_intensity": 20, "raman_active": true, "kinetic_energy": "H 80%", "motion": "bends N₂H₄ groups"}, {"frequency_cm-1": 1361, "symmetry": "A″ (∥ b)", "relative_intensity": 1, "raman_active": true, "kinetic_energy": "H 85%", "motion": "bends N₂H₄ groups"}, {"frequency_cm-1": 1388, "symmetry": "A″ (∥ b)", "relative_intensity": 1, "raman_active": true, "kinetic_energy": "H 76%, N 18%", "motion": "bends N₂H₄ groups"}, {"frequency_cm-1": 1389, "symmetry": "A′ (⊥ b)", "relative_intensity": 14, "raman_active": true, "kinetic_energy": "H 78%, N 17%", "motion": "bends N₂H₄ groups"}, {"frequency_cm-1": 1399, "symmetry": "A′ (⊥ b)", "relative_intensity": 79, "raman_active": true, "kinetic_energy": "C 41%, H 38%"}, {"frequency_cm-1": 1404, "symmetry": "A″ (∥ b)", "relative_intensity": 46, "raman_active": true, "kinetic_energy": "H 49%, C 28%"}, {"frequency_cm-1": 1444, "symmetry": "A′ (⊥ b)", "relative_intensity": 39, "raman_active": true, "kinetic_energy": "N 35%, C 30%, H 22%", "motion": "stretches C–N"}, {"frequency_cm-1": 1457, "symmetry": "A″ (∥ b)", "relative_intensity": 32, "raman_active": true, "kinetic_energy": "C 41%, N 36%", "motion": "stretches C–N"}, {"frequency_cm-1": 1474, "symmetry": "A″ (∥ b)", "relative_intensity": 27, "raman_active": true, "kinetic_energy": "C 60%, N 34%", "motion": "stretches C–N"}, {"frequency_cm-1": 1481, "symmetry": "A′ (⊥ b)", "relative_intensity": 56, "raman_active": true, "kinetic_energy": "C 60%, N 34%", "motion": "stretches C–N"}, {"frequency_cm-1": 1570, "symmetry": "A′ (⊥ b)", "relative_intensity": 83, "raman_active": true, "kinetic_energy": "C 63%, O 27%", "motion": "stretches C–O"}, {"frequency_cm-1": 1582, "symmetry": "A″ (∥ b)", "relative_intensity": 76, "raman_active": true, "kinetic_energy": "C 63%, O 25%", "motion": "stretches C–O"}, {"frequency_cm-1": 1606, "symmetry": "A′ (⊥ b)", "relative_intensity": 94, "raman_active": true, "kinetic_energy": "H 68%, C 19%", "motion": "bends N₂H₄ groups"}, {"frequency_cm-1": 1617, "symmetry": "A″ (∥ b)", "relative_intensity": 78, "raman_active": true, "kinetic_energy": "H 65%, C 21%", "motion": "bends N₂H₄ groups"}, {"frequency_cm-1": 1638, "symmetry": "A′ (⊥ b)", "relative_intensity": 0, "raman_active": true, "kinetic_energy": "H 95%", "motion": "bends N₂H₄ groups"}, {"frequency_cm-1": 1640, "symmetry": "A″ (∥ b)", "relative_intensity": 0, "raman_active": true, "kinetic_energy": "H 89%", "motion": "bends N₂H₄ groups"}, {"frequency_cm-1": 1685, "symmetry": "A″ (∥ b)", "relative_intensity": 25, "raman_active": true, "kinetic_energy": "C 42%, H 36%"}, {"frequency_cm-1": 1686, "symmetry": "A′ (⊥ b)", "relative_intensity": 33, "raman_active": true, "kinetic_energy": "C 46%, H 32%, O 16%", "motion": "stretches C–O"}, {"frequency_cm-1": 1706, "symmetry": "A′ (⊥ b)", "relative_intensity": 30, "raman_active": true, "kinetic_energy": "C 67%, O 26%", "motion": "stretches C–O"}, {"frequency_cm-1": 1719, "symmetry": "A″ (∥ b)", "relative_intensity": 18, "raman_active": true, "kinetic_energy": "C 66%, O 26%", "motion": "stretches C–O"}, {"frequency_cm-1": 3318, "symmetry": "A″ (∥ b)", "relative_intensity": 96, "raman_active": true, "kinetic_energy": "H 92%", "motion": "stretches N–H"}, {"frequency_cm-1": 3318, "symmetry": "A′ (⊥ b)", "relative_intensity": 100, "raman_active": true, "kinetic_energy": "H 92%", "motion": "stretches N–H"}, {"frequency_cm-1": 3354, "symmetry": "A′ (⊥ b)", "relative_intensity": 9, "raman_active": true, "kinetic_energy": "H 95%", "motion": "stretches N–H symmetrically"}, {"frequency_cm-1": 3357, "symmetry": "A″ (∥ b)", "relative_intensity": 28, "raman_active": true, "kinetic_energy": "H 95%", "motion": "stretches N–H symmetrically"}, {"frequency_cm-1": 3373, "symmetry": "A″ (∥ b)", "relative_intensity": 11, "raman_active": true, "kinetic_energy": "H 96%", "motion": "stretches N–H symmetrically"}, {"frequency_cm-1": 3377, "symmetry": "A′ (⊥ b)", "relative_intensity": 19, "raman_active": true, "kinetic_energy": "H 95%", "motion": "stretches N–H symmetrically"}, {"frequency_cm-1": 3440, "symmetry": "A′ (⊥ b)", "relative_intensity": 8, "raman_active": true, "kinetic_energy": "H 92%", "motion": "stretches N–H antisymmetrically"}, {"frequency_cm-1": 3444, "symmetry": "A″ (∥ b)", "relative_intensity": 56, "raman_active": true, "kinetic_energy": "H 92%", "motion": "stretches N–H antisymmetrically"}, {"frequency_cm-1": 3449, "symmetry": "A″ (∥ b)", "relative_intensity": 5, "raman_active": true, "kinetic_energy": "H 91%", "motion": "stretches N–H antisymmetrically"}, {"frequency_cm-1": 3451, "symmetry": "A′ (⊥ b)", "relative_intensity": 62, "raman_active": true, "kinetic_energy": "H 92%", "motion": "stretches N–H antisymmetrically"}]}, "ground_state": {"method": "r²SCAN+rVV10", "program": "dft", "energy_above_hull_meV_per_atom": 60, "magnetic_order": "none"}, "notes_on_the_results": {"notes": ["The second strongest line, at 3318 cm⁻¹, is 96% as strong as the strongest, so a small error could make them change places.", "The Born charges, as means over directions and each element's atoms, are 1.87 for Zn, 2.00 for C, −1.52 for O, −1.11 for N and 0.45 for H. A line's dipole needn't follow from the mean Born charges, since their principal values run from 0.37 to 3.34 for C, from −2.93 to −0.65 for O, from −2.68 to −0.30 for N and from 0.12 to 1.42 for H.", "The lowest vibration at Γ, at 31 cm⁻¹, is too near zero to tell whether the crystal would distort."]}, "run_times": {"this_property": ["r²SCAN+rVV10 finite-difference Γ-point phonons with their ground state (34 atoms, 36 k-points): 6.0 min on 16 vCPUs (AMD EPYC).", "r²SCAN DFPT permittivity and Born charges with their ground state (34 atoms, 36 k-points, further k-points of its own for the field's response): 34 s on 4 vCPUs (Intel Xeon 6975P-C).", "Together these used 99 vCPU-minutes."]}}